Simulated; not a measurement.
{"formula": "Cr5Ga", "space_group": "Cmmm", "property": "orbital make-up of the electronic states", "method": {"name": "r²SCAN, with Löwdin's projections of the states", "program": "our DFT code", "known_error": "In our tests on 61 crystals, our DFT code and VASP agreed within 0.05 eV on a centre and 1 point on a share nine times in ten, but another choice of orbitals often changes a share by 10 to 60% of itself, and typically moves a centre by 0.1 eV, or by 0.3 for an early metal's d and 0.7 for a metal's p."}, "notes": ["Our DFT code projects the states on free atoms' orbitals, made orthogonal by Löwdin's method, and our own script averages over energy, so counts and shares are approximate.", "A shell's centre is the mean energy of the middle 80% of its filled states, over all its element's atoms, and its marks are the means around their 10% and 90% points. Its count includes its share of the bonds, so a formally empty shell has one too.", "Energies are from the Fermi level, and states are counted down to −17 eV. A shell may have gaps between its marks, so its centre is a mean and needn't be a level. Weight in a distant band can pull a mark far out, and the centre too.", "Densities of states are of both spins, and are converged to about 5%, except beside narrow peaks and in dips. Those at the Fermi level are averaged over about 0.1 eV, so beside a steep edge they take in its tail.", "The rest of the states lies in shells that aren't named, such as most elements' outer s, or in no orbital, as between the atoms. Most metals' empty p shells aren't projected on, so their neighbours' counts and shares take in part of that weight.", "The remaining notes are on the crystal's structure and ground state.", "r²SCAN puts the magnetic metals Cr, Fe and Co too low in energy beside many of their compounds, so one that has been made can seem unstable, most of all where that element is among its competing phases.", "r²SCAN can give a metal moments that are too large, or that the real one lacks, and can choose the wrong order.", "r²SCAN's large moments on Cr made several metals' volumes over 5% too large in our tests."], "structure": {"cell": {"a": 4.219, "b": 12.648, "c": 2.997}, "sites": [["Cr", "2a", 0, 0, 0], ["Cr", "4i", 0, 0.3301, 0], ["Cr", "4j", 0, 0.1653, 0.5], ["Ga", "2c", 0.5, 0, 0.5]], "relaxed_in": "r²SCAN", "starting_structure": "a calculated one from the Alexandria database"}, "values": {"filled_shells": {"Cr 3d": {"electrons_per_atom": 5.0, "centre_eV": -2.54, "lower_mark_eV": -4.1, "upper_mark_eV": -1.3}, "Ga 4s": {"electrons_per_atom": 1.1, "centre_eV": -7.58, "lower_mark_eV": -9.6, "upper_mark_eV": -3.4}, "Ga 4p": {"electrons_per_atom": 2.6, "centre_eV": -3.63, "lower_mark_eV": -6.7, "upper_mark_eV": -1.3}}, "states_at_the_fermi_level_per_eV_per_atom": 0.038, "mean_states_per_eV_per_atom_in_ranges_from_the_fermi_level": {"−1.5 to 0 eV": 0.49, "−0.3 to 0 eV": 0.035, "0 to 0.3 eV": 0.18, "0 to 1.5 eV": 1.15}, "shares_at_the_fermi_level_percent": {"Cr 3d": 87, "Ga 4p": 3, "Ga 4s": 3, "the rest": 7}, "states_at_the_fermi_level_per_eV_per_atom_of_its_element": {"Cr 3d": 0.039, "Ga 4s": 0.007, "Ga 4p": 0.007}}, "ground_state": {"method": "r²SCAN", "program": "our DFT code", "energy_above_hull_meV_per_atom": 18, "magnetic_order": "ferrimagnetic"}, "notes_on_the_results": {"notes": ["Within 1.5 eV of the Fermi level the density of states, per eV and atom and averaged over about 0.1 eV, is highest (1.95) at +1.35 eV. Within 1.5 eV of the Fermi level it is lowest (0.024) at −0.10 eV."]}, "run_times": {"this_property": ["Our DFT code, r²SCAN single point with density of states (6 atoms, 972 k-points, 5,632-point k-mesh for the density of states, spin-polarised): 44 s on 16 vCPUs (AMD EPYC)."]}}